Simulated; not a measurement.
{"formula": "Rb2PdI2Br4", "space_group": "I4/mmm", "property": "phonon spectrum", "method": {"name": "harmonic phonons by finite displacements in r²SCAN+rVV10", "program": "The DFT code for the forces and phonopy 4.13 for the interpolation, with our own scripts for the force constants and sums", "known_error": "In our tests of r²SCAN on insulators without moments, the highest optical frequency at Γ, without any longitudinal shift, was typically 1.3% from the measured one (91 crystals) and the entropy at 298 K 1.2% (62), with nine in ten within about 6 and 4%, but one soft polar mode was 30% too low."}, "notes": ["The force constants are from frozen waves at 4 distinct wavevectors, on a superlattice that is at least 14 Å across.", "The LO–TO splitting is from Born charges and ε∞ found by perturbation theory with r²SCAN.", "The optical frequencies at Γ are without the shift of the longitudinal modes.", "The sums over the modes are given whether or not the crystal survives to each temperature, and leave out anharmonicity and thermal expansion.", "An instability between the calculated wavevectors could be missed, as could a weak one to a uniform strain.", "The Debye temperature is that of a Debye spectrum with the same mean frequency, and can lie far from the usual one, which rests on the sound waves.", "The dispersion's lines are in the reciprocal axes of the conventional cell, and run from Γ up to the wave that doubles the primitive cell. A point with * is interpolated, which is least sure for the lowest branches, and can make a real mode imaginary. At ζ = 0 the longitudinal modes have their shift for that direction.", "Wavevectors q are in the reciprocal axes of the conventional cell.", "The values leave out spin–orbit coupling.", "The remaining notes are on the crystal's structure and ground state.", "With spin–orbit coupling a gap in r²SCAN+rVV10 is usually too narrow, so it needn't be nearer the real one than the gap without."], "caution": "The crystal's structure or ground state is in some doubt; see the notes after the results.", "structure": {"cell": {"a": 8.266, "c": 8.796}, "sites": [["Rb", "4d", 0, 0.5, 0.25], ["Pd", "2a", 0, 0, 0], ["I", "4e", 0, 0, 0.3364], ["Br", "8h", 0.2101, 0.2101, 0]], "relaxed_in": "r²SCAN+rVV10", "starting_structure": "a measured one from the Crystallography Open Database"}, "values": {"has_imaginary_modes": false, "highest_frequency_cm-1": 263, "optical_frequencies_at_gamma_cm-1": [31, 31, 39, 43, 43, 48, 55, 55, 63, 64, 66, 66, 68, 70, 70, 109, 118, 121, 121, 129, 179, 197, 258, 258], "highest_longitudinal_frequency_at_gamma_cm-1": 263, "frequencies_at_zone_boundary_cm-1": {"q = (1/2, 1/2, 0)": [13, 19, 25, 28, 36, 40, 42, 51, 53, 57, 58, 62, 63, 63, 64, 69, 72, 72, 108, 115, 119, 121, 133, 179, 195, 258, 259], "q = (0, 0, 1)": [26, 31, 31, 40, 40, 40, 48, 48, 48, 52, 52, 53, 61, 61, 62, 62, 68, 76, 111, 115, 119, 119, 139, 179, 194, 258, 258], "q = (1/2, 0, 1/2)": [30, 34, 36, 37, 44, 49, 49, 50, 52, 53, 56, 57, 60, 63, 68, 69, 70, 70, 109, 117, 118, 119, 148, 180, 195, 258, 260]}, "dispersion_cm-1": {"(ζ, 0, 0)": {"ζ = 0": [0, 0, 0, 31, 31, 39, 43, 48, 55, 55, 57, 63, 64, 66, 68, 69, 70, 70, 109, 118, 121, 121, 129, 179, 197, 258, 263], "ζ = 1/2*": [15, 32, 36, 36, 42, 43, 43, 49, 51, 54, 55, 56, 58, 59, 61, 69, 70, 73, 110, 116, 117, 118, 135, 180, 196, 257, 261], "ζ = 1": [26, 31, 31, 40, 40, 40, 48, 48, 48, 52, 52, 53, 61, 61, 62, 62, 68, 76, 111, 115, 119, 119, 139, 179, 194, 258, 258]}, "(ζ, ζ, 0)": {"ζ = 0": [0, 0, 0, 31, 31, 39, 43, 48, 55, 55, 57, 63, 64, 66, 68, 69, 70, 70, 109, 118, 121, 121, 129, 179, 197, 258, 263], "ζ = 1/4*": [7, 11, 31, 32, 36, 41, 45, 49, 50, 53, 57, 61, 62, 63, 65, 69, 70, 73, 109, 117, 118, 121, 132, 180, 197, 258, 261], "ζ = 1/2": [13, 19, 25, 28, 36, 40, 42, 51, 53, 57, 58, 62, 63, 63, 64, 69, 72, 72, 108, 115, 119, 121, 133, 179, 195, 258, 259]}, "(0, 0, ζ)": {"ζ = 0": [0, 0, 0, 31, 31, 39, 43, 43, 49, 55, 55, 64, 66, 66, 68, 70, 70, 93, 109, 121, 121, 127, 129, 179, 197, 258, 258], "ζ = 1/2*": [22, 22, 39, 39, 40, 46, 46, 53, 54, 54, 58, 59, 59, 66, 66, 66, 67, 75, 110, 119, 120, 120, 148, 180, 195, 260, 260], "ζ = 1": [26, 31, 31, 40, 40, 40, 48, 48, 48, 52, 52, 53, 61, 61, 62, 62, 68, 76, 111, 115, 119, 119, 139, 179, 194, 258, 258]}}, "density_of_states": {"bin_width_cm-1": 20, "percent_of_modes": [1, 15, 28, 22, 0, 14, 3, 2, 3, 5, 0, 0, 7, 1]}, "mean_frequency_cm-1": 90, "mean_frequency_by_element_cm-1": {"Rb": 50, "Pd": 159, "I": 69, "Br": 103}, "debye_temperature_of_the_mean_frequency_K": 172, "widest_gap_cm-1": 60, "branch_groups": [{"branches": 18, "range_cm-1": [0, 93], "kinetic_energy_percent": {"Br": 35, "Rb": 33, "I": 28}}, {"branches": 5, "range_cm-1": [108, 148], "kinetic_energy_percent": {"Br": 58, "Pd": 21, "I": 20}}, {"branches": 1, "range_cm-1": [178, 180], "kinetic_energy_percent": {"Br": 99}}, {"branches": 1, "range_cm-1": [194, 197], "kinetic_energy_percent": {"Br": 98}}, {"branches": 2, "range_cm-1": [257, 263], "kinetic_energy_percent": {"Pd": 62, "Br": 38}}], "zero_point_energy_meV_per_atom": 16.7, "vibrational_free_energy_meV_per_atom": {"50 K": 14, "100 K": 3, "200 K": -33, "298 K": -81, "600 K": -272, "1000 K": -586}, "vibrational_entropy_J_per_K_mol_atoms": {"50 K": 13.3, "100 K": 26.3, "200 K": 42.0, "298 K": 51.6, "600 K": 68.8, "1000 K": 81.5}, "isochoric_heat_capacity_J_per_K_mol_atoms": {"50 K": 15.9, "100 K": 21.1, "200 K": 23.7, "298 K": 24.4, "600 K": 24.8, "1000 K": 24.9}, "isochoric_specific_heat_at_298_K_J_per_g_K": 0.258, "mean_on_site_force_constant_N_per_m": {"Rb": 14, "Pd": 207, "I": 44, "Br": 70}, "rms_displacement_along_one_axis_at_298_K_Å": {"Rb": 0.222, "Pd": 0.14, "I": 0.17, "Br": 0.184}, "rms_displacement_along_one_axis_at_0_K_Å": {"Rb": 0.066, "Pd": 0.042, "I": 0.05, "Br": 0.056}, "rms_displacement_by_axis_at_298_K_Å": {"Rb": {"c": 0.186, "perpendicular to c": 0.238}, "Pd": {"c": 0.142, "perpendicular to c": 0.139}, "I": {"c": 0.153, "perpendicular to c": 0.177}, "Br": {"c": 0.205, "perpendicular to c": 0.172}}}, "ground_state": {"method": "r²SCAN+rVV10", "program": "dft", "energy_above_hull_meV_per_atom": 7, "magnetic_order": "none"}, "notes_on_the_results": {"notes": ["The zone's boundary is listed only where a wave doubles the cell. The softest mode there has 46% of its kinetic energy on I, 38% on Br and 15% on Pd, and moves the atoms mostly perpendicular to c. I moves furthest.", "The remaining notes are on the crystal's structure and ground state.", "Its volume ends 6% smaller than in the measured structure from which it began, which is beyond the usual error.", "In r²SCAN+rVV10, a gap as narrow as this crystal's is often half the real one, or less."]}, "run_times": {"this_property": ["r²SCAN+rVV10 single point (9 atoms, 6×6×6 k-mesh): 24 s on 4 vCPUs (AMD EPYC).", "r²SCAN+rVV10 single point, 25 runs: from 17 s (9 atoms, 6×6×6 k-mesh) to 39 s (18 atoms, 108 k-points) on 16 vCPUs (AMD EPYC), summing to 12 min.", "r²SCAN DFPT permittivity and Born charges with their ground state (9 atoms, 5×5×5 k-mesh, 7×7×7 k-mesh for the density and further k-points of its own for the field's response): 65 s on 16 vCPUs (AMD EPYC).", "phonopy, phonon spectrum and thermal properties from given force constants (9 atoms): 2 s on 4 vCPUs (AMD EPYC).", "phonopy, phonon density of states from given force constants (9 atoms): 2 s on 4 vCPUs (AMD EPYC).", "phonopy, phonon dispersion from given force constants (9 atoms): 2 s on 4 vCPUs (AMD EPYC).", "Together these used 3.5 vCPU-hours."]}}